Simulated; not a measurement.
{"formula": "Ca2VWO6", "space_group": "I4/m", "property": "band gap", "method": {"name": "HSE06, without phonons or spin–orbit coupling", "program": "dft", "known_error": "In our tests on 44 magnetic insulators of 3d metals, HSE06 missed the measured gap, mostly an edge of absorption, by 0.7 eV on average, and was usually too wide."}, "notes": ["Whether the gap is direct is judged in the zone of the magnetic cell, which is twice as large as the crystal's primitive cell and folds its bands.", "Spin–orbit coupling, which is left out, may change this gap.", "An atomic sphere holds only a third to three quarters of a 4d or 5d ion's spin.", "The remaining notes are on the crystal's structure and ground state.", "The gap in r²SCAN+U may be too narrow, but a U on Mo or W can also open a gap in a crystal that is really a metal.", "The magnetic orders were compared without spin–orbit coupling, which is strong on W, and can change which is lowest.", "r²SCAN+U can choose the wrong magnetic order, or give one to a crystal that really has none."], "caution": "Some of these results are doubtful; see the notes after them.", "values": {"band_gap_eV": 1.14, "gap_type": "indirect", "least_direct_gap_eV": 1.32, "band_gap_with_spin_orbit_eV": null, "sizes_of_the_largest_moments_within_atomic_spheres_μB": {"V": 1.47, "W": 0.39}}, "structure": {"cell": {"a": 5.451, "c": 7.818}, "sites": [["Ca", "4d", 0, 0.5, 0.25], ["V", "2a", 0, 0, 0], ["W", "2b", 0, 0, 0.5], ["O", "4e", 0, 0, 0.2572], ["O", "8h", 0.1869, 0.3097, 0]], "relaxed_in": "r²SCAN+U (U = 1 eV on V and 3 eV on W)", "starting_structure": "a calculated one from the Open Quantum Materials Database"}, "ground_state": {"method": "r²SCAN+U", "program": "dft", "energy_above_hull_meV_per_atom": 37, "band_gap_eV": 1.21, "band_gap_with_spin_orbit_eV": 1.21, "magnetic_order": "antiferromagnetic"}, "notes_on_the_results": {"notes": ["Those differ slightly, which adds to the error of any difference between the runs, and can by itself fail a check.", "HSE06 was started in more than one way, since it can stay in whichever state of an open shell it begins with.", "The run that is given began from the ground state's own filling of the orbitals, with a U on the d or f orbitals in its semilocal first stage alone.", "It ends 26 meV per atom below the state that HSE06 reaches from r²SCAN+U's moments alone, on the same structure.", "HSE06 can hold up moments and open a false gap in a compound of a 4d or 5d metal that is really a metal, as many ruthenates and molybdates are.", "HSE06 with spin–orbit coupling isn't set up here for magnets. The change that the coupling makes in r²SCAN+U would leave a gap of 1.14 eV, but what it does to this partly filled shell there needn't hold in HSE06.", "The remaining notes are on the crystal's structure and ground state.", "Another structure of this formula, one from the Materials Project in space group P2_1/c, lies 34 meV per atom below the crystal.", "The lowest calculated mixture of competing phases rests on the fitted energy of W, with which that metal's compounds are usually off by 0.1 eV for each of its atoms, and seldom by over 0.3. Alloys and other metal-rich compounds of W are left out in r²SCAN+U, and one of them might lower the mixture."]}, "run_times": {"this_property": ["HSE06 single point with band energies (20 atoms, 32 k-points, bands at 1 k-point, spin-polarised): 35 s on 16 vCPUs (AMD EPYC).", "PBEsol+U single point (20 atoms, 16 k-points, spin-polarised): 8 s on 4 vCPUs (AMD EPYC).", "HSE06 single point (20 atoms, 32 k-points, spin-polarised): 26 s on 16 vCPUs (AMD EPYC).", "PBEsol+U search for the lowest filling of the orbitals (20 atoms, 16 k-points, spin-polarised, light settings): 50 s on 4 vCPUs (Intel Xeon).", "PBEsol+U single point (20 atoms, 16 k-points, spin-polarised): 7 s on 16 vCPUs (Intel Xeon).", "HSE06 single point with band energies, 2 runs (20 atoms, 32 k-points, bands at 1 k-point, spin-polarised): 4.0 to 4.8 min each on 16 vCPUs (Intel Xeon).", "Together these used 2.7 vCPU-hours."]}}